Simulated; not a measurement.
{"formula": "Hf3ZrRh2", "space_group": "P4mm", "property": "orbital make-up of the electronic states", "method": {"name": "r²SCAN, with Löwdin's projections of the states", "program": "our DFT code", "known_error": "In our tests on 61 crystals, our DFT code and VASP agreed within 0.05 eV on a centre and 1 point on a share nine times in ten, but another choice of orbitals often changes a share by 10 to 60% of itself, and typically moves a centre by 0.1 eV, or by 0.3 for an early metal's d and 0.7 for a metal's p."}, "notes": ["Our DFT code projects the states on free atoms' orbitals, made orthogonal by Löwdin's method, and our own script averages over energy, so counts and shares are approximate.", "A shell's centre is the mean energy of the middle 80% of its filled states, over all its element's atoms, and its marks are the means around their 10% and 90% points. Its count includes its share of the bonds, so a formally empty shell has one too.", "Energies are from the Fermi level, and states are counted down to −12 eV, or −17 for Hf 5d and Zr 4d. A shell may have gaps between its marks, so its centre is a mean and needn't be a level. Weight in a distant band can pull a mark far out, and the centre too.", "Densities of states are of both spins, and are converged to about 5%, except beside narrow peaks and in dips. Those at the Fermi level are averaged over about 0.1 eV, so beside a steep edge they take in its tail.", "The rest of the states lies in shells that aren't named, such as most elements' outer s, or in no orbital, as between the atoms. Most metals' empty p shells aren't projected on, so their neighbours' counts and shares take in part of that weight.", "These states are calculated without spin–orbit coupling, which would split Hf 5d."], "structure": {"cell": {"a": 3.26, "c": 10.583}, "sites": [["Hf", "1a", 0, 0, 0], ["Hf", "1a", 0, 0, 0.3084], ["Hf", "1b", 0.5, 0.5, 0.4967], ["Zr", "1b", 0.5, 0.5, 0.8088], ["Rh", "1a", 0, 0, 0.6494], ["Rh", "1b", 0.5, 0.5, 0.1528]], "relaxed_in": "r²SCAN", "starting_structure": "a calculated one from the Open Quantum Materials Database"}, "values": {"filled_shells": {"Hf 5d": {"electrons_per_atom": 3.0, "centre_eV": -1.99, "lower_mark_eV": -4.2, "upper_mark_eV": -0.4}, "Zr 4d": {"electrons_per_atom": 3.1, "centre_eV": -1.84, "lower_mark_eV": -4.0, "upper_mark_eV": -0.4}, "Rh 4d": {"electrons_per_atom": 8.3, "centre_eV": -3.13, "lower_mark_eV": -4.3, "upper_mark_eV": -1.5}}, "states_at_the_fermi_level_per_eV_per_atom": 0.69, "mean_states_per_eV_per_atom_in_ranges_from_the_fermi_level": {"−1.5 to 0 eV": 0.92, "−0.3 to 0 eV": 0.69, "0 to 0.3 eV": 0.68, "0 to 1.5 eV": 0.7}, "shares_at_the_fermi_level_percent": {"Hf 5d": 40, "Rh 4d": 29, "Zr 4d": 14, "the rest": 16}, "states_at_the_fermi_level_per_eV_per_atom_of_its_element": {"Hf 5d": 0.55, "Zr 4d": 0.6, "Rh 4d": 0.59}}, "ground_state": {"method": "r²SCAN", "program": "our DFT code", "energy_above_hull_meV_per_atom": 10, "magnetic_order": "none"}, "notes_on_the_results": {"notes": ["Within 1.5 eV of the Fermi level the density of states, per eV and atom and averaged over about 0.1 eV, is highest (2.04) at −0.70 eV. It stays above half of that from −0.88 to −0.43 eV. Within 1.5 eV of the Fermi level it is lowest (0.47) at the lower end of that range."]}, "run_times": {"this_property": ["Our DFT code, r²SCAN single point with density of states (6 atoms, 484 k-points, 2,800-point k-mesh for the density of states): 78 s on 4 vCPUs (AMD EPYC)."]}}